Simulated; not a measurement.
{"formula": "ScTi2Co2", "space_group": "P4/mbm", "property": "orbital make-up of the electronic states", "method": {"name": "r²SCAN, with Löwdin's projections of the states", "program": "our DFT code", "known_error": "In our tests on 61 crystals, our DFT code and VASP agreed within 0.05 eV on a centre and 1 point on a share nine times in ten, but another choice of orbitals often changes a share by 10 to 60% of itself, and typically moves a centre by 0.1 eV, or by 0.3 for an early metal's d and 0.7 for a metal's p."}, "notes": ["Our DFT code projects the states on free atoms' orbitals, made orthogonal by Löwdin's method, and our own script averages over energy, so counts and shares are approximate.", "A shell's centre is the mean energy of the middle 80% of its filled states, over all its element's atoms, and its marks are the means around their 10% and 90% points. Its count includes its share of the bonds, so a formally empty shell has one too.", "Energies are from the Fermi level, and states are counted down to −12 eV, or −17 for Sc 3d and Ti 3d. A shell may have gaps between its marks, so its centre is a mean and needn't be a level. Weight in a distant band can pull a mark far out, and the centre too.", "Densities of states are of both spins, and are converged to about 5%, except beside narrow peaks and in dips. Those at the Fermi level are averaged over about 0.1 eV, so beside a steep edge they take in its tail.", "The rest of the states lies in shells that aren't named, such as most elements' outer s, or in no orbital, as between the atoms. Most metals' empty p shells aren't projected on, so their neighbours' counts and shares take in part of that weight.", "The d shell of Sc is wide enough to take in part of the neighbours' states, so its weight in the filled states and at the Fermi level can be too high.", "The remaining notes are on the crystal's structure and ground state.", "r²SCAN puts the magnetic metals Cr, Fe and Co too low in energy beside many of their compounds, so one that has been made can seem unstable, most of all where that element is among its competing phases.", "r²SCAN can give a metal moments that are too large, or that the real one lacks, and can choose the wrong order."], "values": {"filled_shells": {"Sc 3d": {"electrons_per_atom": 1.9, "centre_eV": -1.76, "lower_mark_eV": -3.5, "upper_mark_eV": -0.2}, "Ti 3d": {"electrons_per_atom": 3.0, "centre_eV": -1.79, "lower_mark_eV": -3.5, "upper_mark_eV": -0.3}, "Co 3d": {"electrons_per_atom": 7.9, "centre_eV": -2.05, "lower_mark_eV": -3.2, "upper_mark_eV": -0.9}}, "states_at_the_fermi_level_per_eV_per_atom": 0.88, "mean_states_per_eV_per_atom_in_ranges_from_the_fermi_level": {"−1.5 to 0 eV": 1.22, "−0.3 to 0 eV": 1.08, "0 to 0.3 eV": 0.9, "0 to 1.5 eV": 1.24}, "shares_at_the_fermi_level_percent": {"Ti 3d": 40, "Co 3d": 23, "Sc 3d": 21, "the rest": 16}, "states_at_the_fermi_level_per_eV_per_atom_of_its_element": {"Sc 3d": 0.91, "Ti 3d": 0.88, "Co 3d": 0.5}}, "structure": {"cell": {"a": 7.126, "c": 2.975}, "sites": [["Sc", "2a", 0, 0, 0], ["Ti", "4h", 0.1538, 0.6538, 0.5], ["Co", "4g", 0.3639, 0.8639, 0]], "relaxed_in": "r²SCAN", "starting_structure": "a calculated one from the Alexandria database"}, "ground_state": {"method": "r²SCAN", "program": "our DFT code", "energy_above_hull_meV_per_atom": 192, "magnetic_order": "antiferromagnetic"}, "notes_on_the_results": {"notes": ["Within 1.5 eV of the Fermi level the density of states, per eV and atom and averaged over about 0.1 eV, is highest (1.90) at +1.05 eV. Within 1.5 eV of the Fermi level it is lowest (0.59) at −0.65 eV."]}, "run_times": {"this_property": ["Our DFT code, r²SCAN single point with density of states (10 atoms, 300 k-points, 1,782-point k-mesh for the density of states, spin-polarised): 63 s on 16 vCPUs (Intel Xeon)."]}}